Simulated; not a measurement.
{"formula": "ZnFeCrO4", "space_group": "Imma", "property": "lattice thermal conductivity", "of": {"temperature_K": 600}, "method": {"name": "the phonons' Boltzmann equation with three-phonon, four-phonon and isotope scattering but none by spins, and wave-like tunnelling between branches, on forces from r²SCAN+U", "program": "The DFT code, phono3py 4.13 and FourPhonon 1.3, with our own scripts for the force constants", "known_error": "In our test of r²SCAN near 300 K on 44 crystals that are bonded in three dimensions, it lay typically 13% above single crystals' measured values and 50% above polycrystals', and one in ten was off by a factor of 2. None of those was a metal or a magnet, or held hydrogen."}, "notes": ["The conductivity is a mean over directions, for the perfect lattice as it is at 0 K, whether or not that survives to this temperature.", "The force constants were fitted to the forces in 100 randomly displaced supercells, with Born charges found by perturbation theory with PBEsol+U, on the crystal as relaxed in that, with a U of 2.8 eV on Cr and 3.5 eV on Fe.", "The forces are those of the ferrimagnetic state that was calculated, at 0 K. Heat that the spins carry is left out, and so is their scattering of phonons. That scattering would lower the lattice's part, above all where the spins are disordered. In our test at 300 K, MnF₂, MnO and MnTe, and NiO and Fe₂O₃ with a U, came out at 0.7 to 1.4 times their measured conductivities, but Cr₂O₃ at 3.4 times.", "The strongest bonds set the cubic forces' share, which says little of a loosely held atom.", "The carriers' medians are weighted by the heat that each mode carries, and that of the free path needn't be the product of the other two. These medians follow whichever modes still carry the heat, so more scattering can raise them.", "Branches are counted from the lowest at each wavevector.", "The phonons' mesh has 490 wavevectors, and a listed mode's share of the heat is that of all its equivalent wavevectors together. The modes nearest Γ also stand for the longer waves that the mesh misses, so their shares, and those of the lowest frequencies, depend on the mesh.", "Tunnelling between branches is in the conductivity, and is left out of the shares of the heat and of the medians.", "The crystal is taken as perfectly ordered, and any mixing of its elements on one kind of site, as in a solid solution, would usually lower the conductivity, and greatly if their masses differ widely.", "An element's sites are numbered in the order in which the structure lists them.", "The heat capacity and the diffusivity too are the vibrations' alone.", "Wavevectors q are in the reciprocal axes of the conventional cell.", "The remaining notes are on the crystal's structure and ground state.", "In our tests on oxides, the gap in r²SCAN with a U missed measured ones by 0.5 eV on average, and was about as often too wide as too narrow.", "r²SCAN+U can choose the wrong magnetic order, or give one to a crystal that really has none."], "structure": {"cell": {"a": 5.93, "b": 5.943, "c": 8.372}, "sites": [["Zn", "4e", 0, 0.25, 0.6267], ["Fe", "4c", 0.25, 0.25, 0.25], ["Cr", "4a", 0, 0, 0], ["O", "8h", 0, 0.0192, 0.2377], ["O", "8i", 0.2256, 0.25, 0.0078]], "relaxed_in": "r²SCAN+U (U = 2.5 eV on Fe and 1 eV on Cr)", "starting_structure": "a calculated one from the Materials Project"}, "values": {"conductivity_W_per_m_K": 12, "conductivity_by_axis_W_per_m_K": {"a": 11, "b": 12, "c": 11}, "isotopically_pure_conductivity_W_per_m_K": 12, "conductivity_in_100_nm_grains_W_per_m_K": 6.5, "conductivity_by_axis_within_one_100_nm_grain_W_per_m_K": {"a": 6.3, "b": 7.2, "c": 5.8}, "frequency_below_which_heat_is_carried_in_100_nm_grains_cm-1": {"50%": 93, "90%": 255}, "percent_of_heat_by_the_lowest_three_branches_in_100_nm_grains": 73, "lattice_thermal_diffusivity_mm2_per_s": 3.2, "isochoric_heat_capacity_MJ_per_m3_K": 3.64, "heat_carriers": {"median_free_path_nm": 81, "median_speed_km_per_s": 3.6, "median_lifetime_ps": 17, "percent_of_heat_capacity_that_carries_half_the_heat": 0.43}, "frequency_below_which_heat_is_carried_cm-1": {"50%": 67, "90%": 205}, "percent_of_heat_by_frequency_cm-1": {"0 to 50": 30, "50 to 100": 45, "100 to 150": 11, "150 to 200": 4, "200 to 250": 5, "250 to 300": 2, "over 300": 4}, "percent_of_heat_by_branch": {"1": 27, "2": 37, "3": 22, "4": 1, "5": 0, "6": 0, "7 to 42": 13}, "modes_that_carry_the_most_heat": [{"branch": 2, "at": "q = (1/7, 0, 0)", "equivalent_wavevectors": 2, "frequency_cm-1": 33, "speed_km_per_s": 4.0, "lifetime_ps": 130, "percent_of_heat": 3.9}, {"branch": 2, "at": "q = (0, 1/7, 0)", "equivalent_wavevectors": 2, "frequency_cm-1": 33, "speed_km_per_s": 4.1, "lifetime_ps": 110, "percent_of_heat": 3.5}, {"branch": 2, "at": "q = (0, 0, 1/5)", "equivalent_wavevectors": 2, "frequency_cm-1": 33, "speed_km_per_s": 4.0, "lifetime_ps": 110, "percent_of_heat": 3.4}, {"branch": 1, "at": "q = (0, 0, 1/5)", "equivalent_wavevectors": 2, "frequency_cm-1": 32, "speed_km_per_s": 3.9, "lifetime_ps": 120, "percent_of_heat": 3.3}, {"branch": 3, "at": "q = (0, 1/7, 0)", "equivalent_wavevectors": 2, "frequency_cm-1": 61, "speed_km_per_s": 7.4, "lifetime_ps": 30, "percent_of_heat": 3.1}, {"branch": 2, "at": "q = (1/7, 1/7, 1/5)", "equivalent_wavevectors": 8, "frequency_cm-1": 57, "speed_km_per_s": 4.0, "lifetime_ps": 33, "percent_of_heat": 3.1}, {"branch": 3, "at": "q = (1/7, 0, 0)", "equivalent_wavevectors": 2, "frequency_cm-1": 61, "speed_km_per_s": 7.3, "lifetime_ps": 28, "percent_of_heat": 2.9}, {"branch": 1, "at": "q = (1/7, 1/7, 0)", "equivalent_wavevectors": 4, "frequency_cm-1": 46, "speed_km_per_s": 3.8, "lifetime_ps": 60, "percent_of_heat": 2.9}], "heat_capacity_weighted_anharmonic_linewidth_percent_of_frequency": 2.5, "cubic_forces_at_classical_thermal_displacements_percent_of_harmonic": 22, "four_phonon_percent_of_heat_carrying_phonons_scattering": 9, "tunnelling_percent_of_conductivity": 5}, "ground_state": {"method": "r²SCAN+U", "program": "dft", "energy_above_hull_meV_per_atom": 0, "magnetic_order": "ferrimagnetic"}, "notes_on_the_results": {"notes": ["The conductivity would be 9% higher without four-phonon scattering, and unchanged in the relaxation-time approximation.", "Our own correction for the longest sound waves, which phono3py's mesh samples poorly, gives 18% of the conductivity.", "The grains' walls are taken to scatter every phonon. The conductivity in grains includes 0.54 W/(m K) of tunnelling, which was calculated again with the walls' scattering added to the modes' widths. The values by axis within one grain include tunnelling.", "Tunnelling isn't calculated again for the mean values without four-phonon scattering and with one isotope of each element, but is held at 0.53 W/(m K).", "By the fitted force constants, the lowest optical mode at Γ is 145 cm⁻¹, with 72% of its kinetic energy on Fe and 16% on Cr; and the lowest mode of the waves that double the cell, at q = (1/2, 0, 1/2), is 96 cm⁻¹, moving the atoms mostly along b, with 29% of its kinetic energy on Fe, 28% on Zn, 22% on O (11% on O1 and 11% on O2) and 21% on Cr. A mode can be low because its atoms are heavy, so these shares needn't show which atom is held most loosely.", "A separate calculation of its harmonic spectrum, by frozen waves, found no imaginary mode at its own wavevectors."]}, "run_times": {"this_property": ["Drawing of randomly displaced supercells: 2 s on 4 vCPUs (AMD EPYC).", "r²SCAN+U single point, 104 runs (spin-polarised): from 14 s (42 atoms, 12 k-points) to 55 s (70 atoms, 16 k-points) on 16 vCPUs (AMD EPYC), summing to 47 min.", "PBEsol+U single point, 2 runs (14 atoms, spin-polarised): 12 s (4×4×4 k-mesh) and 25 s (300 k-points) on 4 vCPUs (AMD EPYC).", "PBEsol+U relaxation (14 atoms, 4×4×4 k-mesh, spin-polarised, 5 steps): 22 s on 4 vCPUs (AMD EPYC).", "PBEsol+U single point with band energies (14 atoms, 300 k-points, bands at 92 k-points, spin-polarised): 14 s on 16 vCPUs (AMD EPYC).", "PBEsol+U single point with band energies, 2 runs (14 atoms, 300 k-points, spin-polarised): 22 s (bands at 17 k-points) and 23 s (bands at 11 k-points) on 4 vCPUs (AMD EPYC).", "PBEsol+U DFPT permittivity and Born charges with their ground state (14 atoms, 144 k-points, further k-points of its own for the field's response, spin-polarised): 25 s on 16 vCPUs (AMD EPYC).", "phono3py and FourPhonon, phonon Boltzmann transport with three-phonon scattering and randomly sampled four-phonon processes, after a fit of force constants to given forces (14 atoms, 490 three-phonon q-points): 4.7 min on 16 vCPUs (AMD EPYC).", "Together these used 14 vCPU-hours."]}}